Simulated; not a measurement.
{"formula": "Rb2PtI4Cl2", "space_group": "C2/m", "property": "relaxed structure and formation energy", "method": {"name": "r²SCAN+rVV10", "program": "dft"}, "notes": ["A learned potential took the relaxation's first steps, and DFT finished it. No distortion of lower symmetry was looked for, except any that an order of spins or orbitals brings, so the crystal may be unstable against one.", "The values with spin–orbit coupling rest on a further run, with no atom moved. All the others leave it out.", "The hull is built from a list of measured and predicted phases of these elements, in the same method. Most of those were relaxed by a learned potential and then loosely by DFT, which in a few left the potential's cell as it was.", "In our tests the cohesive energies of 22 transition metals missed by 0.4 eV per atom on average, and a compound carries its elements' errors in proportion.", "The formation energy is relative to bcc Rb, fcc Pt, solid I₂ and Cl₂ molecules.", "Our list of phases has no other structure of this formula, so none was compared."], "caution": "Some of these results are doubtful; see the notes after them.", "structure": {"cell": {"a": 12.962, "b": 7.754, "c": 7.928, "beta": 128.07}, "sites": [["Rb", "4i", 0.2481, 0, 0.7875], ["Pt", "2a", 0, 0, 0], ["I", "8j", 0.0266, 0.2435, 0.2656], ["Cl", "4i", 0.2278, 0, 0.1881]], "relaxed_in": "r²SCAN+rVV10", "before_relaxation": {"source": "a calculated one from the Alexandria database", "space_group": "C2/m", "cell": {"a": 13.503, "b": 7.979, "c": 8.107, "beta": 126.43}, "sites": [["Rb", "4i", 0.2485, 0, 0.7837], ["Pt", "2a", 0, 0, 0], ["I", "8j", 0.0235, 0.2393, 0.2582], ["Cl", "4i", 0.2156, 0, 0.173]]}}, "values": {"formation_energy_eV_per_atom": -1.107, "energy_above_hull_meV_per_atom": 17, "cohesive_energy_eV_per_atom": 2.91, "band_gap_eV": 0.68, "gap_is_direct": false, "least_direct_gap_eV": 0.86, "density_g_per_cm3": 5.0, "volume_Å3_per_atom": 34.85, "magnetic_order": "none", "formation_energy_with_spin_orbit_eV_per_atom": -1.099, "band_gap_with_spin_orbit_eV": 0.67, "least_direct_gap_with_spin_orbit_eV": 0.88, "dimensions_of_bonding": 3, "is_polar": false, "nearest_neighbours_Å": {"Pt–Cl": 2.35, "Pt–I": 2.69, "Rb–Cl": 3.34}, "neighbours": {"Rb": "3 Cl (1 at 3.34 and 2 at 3.88 Å) and 8 I at 3.77 to 3.82 Å [1 more Cl at 4.59 Å]", "Pt": "2 Cl at 2.35 Å (180° apart) and 4 I at 2.69 Å [PtCl₂I₄ octahedron]", "I": "1 Pt at 2.69 Å and 4 Rb at 3.77 to 3.82 Å", "Cl": "1 Pt at 2.35 Å and 3 Rb (1 at 3.34 and 2 at 3.88 Å)"}, "lowest_mixture_of_other_formulas": [{"formula": "Rb2PtI6", "space_group": "Fm-3m", "share_of_atoms": 0.667, "formation_energy_eV_per_atom": -0.908, "structure_is_from": "the Materials Project"}, {"formula": "Rb2PtCl6", "space_group": "Fm-3m", "share_of_atoms": 0.333, "formation_energy_eV_per_atom": -1.555, "structure_is_from": "the Materials Project"}], "energy_above_that_mixture_meV_per_atom": 17}, "notes_on_the_results": {"notes": ["With a gap as narrow as this crystal's, r²SCAN+rVV10 can put the wrong valley lowest, as it does in Ge.", "No moments survive from a start with parallel spins.", "The band gap is indirect, from Γ to the zone-boundary point k = (0.5, 0.5, −0.5). The least direct gap lies at the zone-boundary point k = (1, 0, 0). Here k is in the reciprocal axes of the conventional cell.", "In our tests on compounds of Rh, Ir, Pd, Pt or Au with oxygen or a halogen, so narrow a gap in r²SCAN+rVV10 was typically 45 to 65% narrower than HSE06's, which may itself be too wide."], "on_the_method": {"known_error": "On compounds with a large volume per atom in our tests, it missed measured formation enthalpies by 0.06 eV per atom and volumes by 1.7% on average. Its competing phases and elements may have used any of our builds. Put on one zero, their energies agreed within 0.13 meV per atom in nine of ten, but about one magnetic run in fifty ended in another state."}}, "run_times": {"relaxation_and_ground_state": ["The learned potential PET-MAD, first guess at the structure, which DFT may not use (9 atoms): 13 s on 4 vCPUs (Intel Xeon).", "r²SCAN+rVV10 single point, 4 runs (9 atoms): from 6 s (3×3×3 k-mesh, spin-polarised) to 35 s (5×5×5 k-mesh) on 4 vCPUs, summing to 73 s.", "r²SCAN+rVV10 relaxation (9 atoms, 3×3×3 k-mesh, 6 steps): 9 s on 4 vCPUs (AMD EPYC).", "r²SCAN+rVV10 relaxation (9 atoms, 4×4×4 k-mesh, 5 steps): 12 s on 16 vCPUs (Intel Xeon).", "r²SCAN+rVV10 single point with band energies, 3 runs (9 atoms, 4×4×4 k-mesh): from 7 s (bands at 43 k-points) to 15 s (bands at 135 k-points) on 16 vCPUs (Intel Xeon), summing to 35 s.", "r²SCAN+rVV10+SOC single point with band energies (9 atoms, 48 k-points, bands at 11 k-points): 15 s on 16 vCPUs (Intel Xeon).", "Together these used 23 vCPU-minutes."]}}